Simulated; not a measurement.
{"formula": "Cs2UTe3", "space_group": "C2/m", "property": "altermagnetism and spin splitting", "method": {"name": "r²SCAN+rVV10", "program": "dft", "known_error": "Its classing of a given order agreed with a second analysis for all 137 antiferromagnets in our tests, so it is as sure as the calculated order and structure."}, "notes": ["The values leave out spin–orbit coupling.", "The remaining notes are on the crystal's structure and ground state.", "A partly filled 5f shell has several states in r²SCAN, and a calculation can end in one that is up to 0.1 eV per atom above the lowest, with another gap and another ranking of the magnetic orders.", "The moments on uranium are the spins alone, without the orbital moment, which opposes the spin and is usually as large or larger. The real moments on uranium, and their order, may be quite different, or they may vanish.", "With moments on an open 5f shell, the gap in r²SCAN+rVV10 was typically one to two thirds of HSE06's in our tests, both without spin–orbit coupling, which may narrow them.", "With spin–orbit coupling a gap in r²SCAN+rVV10 is usually too narrow, so it needn't be nearer the real one than the gap without.", "r²SCAN+rVV10 can choose the wrong magnetic order, or give one to a crystal that really has none."], "structure": {"cell": {"a": 8.277, "b": 14.264, "c": 9.306, "beta": 107.4}, "sites": [["Cs", "2a", 0, 0, 0], ["Cs", "2d", 0, 0.5, 0.5], ["Cs", "4g", 0, 0.3543, 0], ["U", "4h", 0, 0.1687, 0.5], ["Te", "4i", 0.1786, 0, 0.6934], ["Te", "8j", 0.2355, 0.1946, 0.2967]], "relaxed_in": "r²SCAN+rVV10", "starting_structure": "a calculated one, made by putting other elements into a structure from the Materials Project or the Crystallography Open Database and relaxing it with the learned potential PET-OMat"}, "values": {"is_altermagnet": false, "largest_spin_moment_within_a_sphere_μB": 2.18}, "ground_state": {"method": "r²SCAN+rVV10", "program": "dft", "energy_above_hull_meV_per_atom": 31, "magnetic_order": "antiferromagnetic"}, "notes_on_the_results": {"notes": ["In the calculated order, spins are opposed in all of the U–U pairs at 4.74 Å and in all at 4.81 Å. The real crystal's pattern can be another.", "It isn't an altermagnet, since an inversion takes one spin's atoms to the other's, which makes the two spins' bands the same at every k-point. None of the orders that were searched is one.", "The remaining notes are on the crystal's structure and ground state.", "The crystal lies 31 meV per atom above another structure of this formula, one built by analogy with a form of Rb₂ZrTe₃, in space group P2_1/c."]}}